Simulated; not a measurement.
{"material": "Cmc2₁ WP₂(021) on Cmcm ZrGe₂(001)", "family": "joints between two conductors", "design": {"substrate": "ZrGe2", "film": "WP2", "fit": 1}, "method": "One abrupt interface between two stoichiometric slabs in vacuum, at 0 K, with the film strained to the substrate. Indices are on the axes of each space group's standard setting. Each crystal was relaxed beforehand in r²SCAN+rVV10 in VASP. The learned potential PET-MAD ranked its faces and endings, and with D3 chose the arrangement, and but for magnetic metals and some other magnets set the film's thinning and inner displacements and each slab's far face, which DFT holds as they are. r²SCAN+rVV10 in our DFT code (PAW, 480 eV, dipole correction) relaxed up to 6 Å on each side of the interface, and the same atoms of each slab alone, for up to three pairs of endings. The values are those of the pair with the highest work of separation less the cost of its two cuts, which is the potential's less what the bare slabs gain in DFT.", "check_against_measurements": {"summary": "The works were compared with published values for 30 pairs. The 6 pairs of solid elements, whose values rest on estimated surface energies, were 0.27 J/m² off (root mean square), but the 24 of a metal on a carbide, nitride or boride, mostly measured as liquid drops and then raised by 28% (the median by which the solid metals' calculated surface energies exceed their liquids' measured surface tensions), were 1.3 J/m² too high on average, and their differences hardly beat predicting none (1.15 against 1.26 J/m²). The work functions of 41 faces, nearly all of elements, were 0.31 eV off, and 0.11 eV too low on average. Works between other compounds, and the distance, are unchecked. About a fifth of the library was added after this comparison: most of its magnets, ordered alloys and semimetals, every crystal of over 24 atoms, and those with Pr, Nd or a noble gas.", "properties": {"work of separation": {"bar": "missed, with an error in a change of 1.18 J/m², against a bar of 0.45 and 1.44 for predicting no change", "least_change_taken_as_resolved": "1.45 J/m²"}, "contact potential": {"bar": "missed, with an error in a change of 0.41 eV, against a bar of 0.30 and 0.82 for predicting no change", "least_change_taken_as_resolved": "0.45 eV"}}}, "warnings": ["Nothing tests how far the two crystals would react in time, or whether this interface could be grown. Other faces, endings or oxygen contents can give very different values."], "substrate": {"formula": "ZrGe2", "space_group": "Cmcm", "lattice_lengths_A": [3.81, 15.131, 3.762], "face": "(001)", "cells_in_the_ending": 1, "outer_planes_before_relaxing": "ZrGe₂, ZrGe₂ at 1.9 Å", "on_the_relaxed_bare_face": "each element's outermost atom lies at a depth of 0.0 Å for Ge and 0.2 Å for Zr", "bare_work_function_eV": 4.29}, "film": {"formula": "WP2", "space_group": "Cmc2_1", "lattice_lengths_A": [3.172, 11.144, 4.972], "face": "(021)", "cells_in_the_ending": 1, "outer_planes_before_relaxing": "P₂, P at 1.3 Å, W at 1.6 Å, W at 2.1 Å", "on_the_relaxed_bare_face": "each element's outermost atom lies at a depth of 0.0 Å for P and 1.9 Å for W", "note": "The lattice lengths are the unstrained crystal's, and the bare levels the strained film's.", "bare_work_function_eV": 5.18}, "fit": "5 cells of WP₂(021) on 4 of ZrGe₂(001), with [11-2] along [100], in 115.3 Å² and 204 atoms; the film is strained by +0.7% and −3.3% in the plane and +0.9% along its normal", "values": {"work_of_separation_J_per_m2": 1.61, "shortest_distance_across_A": 2.28, "contact_potential_eV": 0.89}, "standard_errors": {}, "definitions": {"work_of_separation_J_per_m2": "The energy to part the interface into two relaxed slabs, with the film still strained.", "shortest_distance_across_A": "The shortest distance between an atom of the substrate and one of the film.", "contact_potential_eV": "The film's work function less the substrate's, on the bare faces that join."}, "search": ["the learned potential PET-MAD, with D3's dispersion, relaxed 32 placings, and has a work of separation of 1.80 J/m² for this one", "ZrGe₂ ends, before relaxing and in one cell of its face, in ZrGe₂, ZrGe₂ at 1.9 Å", "WP₂ ends, before relaxing and in one cell of its face, in P₂, P at 1.3 Å, W at 1.6 Å, W at 2.1 Å"], "other_endings": [], "bonding": "shortest distance across 2.28 Å (P–Ge, the film's atom first); contacts within 1.17 times their covalent radii and 0.7 Å of both atoms' shortest: P–Ge 6.1 per nm² at 2.28–2.58 Å, P–Zr 7.8 per nm² at 2.53–2.89 Å, W–Zr 0.9 per nm² at 3.17 Å", "structure": {"cell_A": [[7.62, 0.0, 0.0], [3.81, 15.131, 0.0], [0.0, 0.0, 40.96]], "symbols": "Zr Ge Ge Zr Ge Ge Zr Ge Ge Zr Ge Ge Zr Ge Ge Zr Ge Ge Zr Ge Ge Zr Ge Ge Zr Ge Ge Zr Ge Ge Zr Ge Ge Zr Ge Ge Zr Ge Ge Zr Ge Ge Zr Ge Ge Zr Ge Ge Zr Ge Ge Zr Ge Ge Zr Ge Ge Zr Ge Ge Zr Ge Ge Zr Ge Ge Zr Ge Ge Zr Ge Ge Zr Ge Ge Zr Ge Ge Zr Ge Ge Zr Ge Ge P W W P P P P W W P P P P W W P P P P W W P P P P W W P P P P W W P P P P W W P P P P W W P P P P W W P P P P W W P P P P W W P P P P W W P P P P W W P P P P W W P P P P W W P P P P W W P P P P W W P P P P W W P P P P W W P P P P W W P P P", "substrate_atoms": 84, "positions_from_the_learned_potential_A": [[3.81, 1.55, 7.01], [3.82, 7.04, 6.74], [1.91, 3.73, 6.89], [1.91, 6.0, 8.69], [1.9, 0.86, 8.83], [3.81, 3.8, 8.66], [3.81, 1.63, 10.69], [3.81, 6.66, 10.65], [1.91, 3.8, 10.64], [1.9, 5.97, 12.53], [1.9, 0.87, 12.53], [3.81, 3.79, 12.53], [3.81, 1.59, 14.35], [3.82, 6.67, 14.44], [1.93, 3.77, 14.44], [1.86, 5.93, 16.26], [2.02, 0.85, 16.34], [3.89, 3.71, 16.27], [4.05, 1.32, 19.0], [3.74, 6.72, 18.08], [2.04, 3.44, 17.89], [5.72, 9.12, 7.01], [5.72, 14.6, 6.74], [3.82, 11.3, 6.89], [3.81, 13.56, 8.69], [3.81, 8.42, 8.83], [5.72, 11.36, 8.66], [5.71, 9.2, 10.69], [5.72, 14.23, 10.65], [3.81, 11.37, 10.64], [3.81, 13.53, 12.53], [3.81, 8.44, 12.53], [5.72, 11.35, 12.53], [5.73, 9.18, 14.37], [5.71, 14.28, 14.4], [3.79, 11.38, 14.46], [3.79, 13.61, 16.24], [3.85, 8.52, 16.24], [5.8, 11.35, 16.35], [5.65, 9.07, 18.29], [5.78, 14.24, 18.23], [3.9, 11.42, 17.97], [7.62, 1.55, 7.01], [7.63, 7.04, 6.74], [5.72, 3.73, 6.89], [5.72, 6.0, 8.69], [5.72, 0.86, 8.83], [7.62, 3.8, 8.66], [7.62, 1.63, 10.69], [7.62, 6.66, 10.65], [5.72, 3.8, 10.64], [5.72, 5.97, 12.53], [5.72, 0.87, 12.53], [7.62, 3.79, 12.53], [7.61, 1.59, 14.43], [7.6, 6.73, 14.45], [5.77, 3.77, 14.37], [5.73, 5.89, 16.4], [5.55, 0.96, 16.35], [7.55, 3.69, 16.41], [7.54, 1.33, 18.08], [7.63, 6.91, 18.24], [5.89, 3.76, 18.46], [9.53, 9.12, 7.01], [9.53, 14.6, 6.74], [7.63, 11.3, 6.89], [7.62, 13.56, 8.69], [7.62, 8.42, 8.83], [9.53, 11.36, 8.66], [9.52, 9.2, 10.69], [9.53, 14.23, 10.65], [7.62, 11.37, 10.64], [7.62, 13.53, 12.53], [7.62, 8.44, 12.53], [9.52, 11.35, 12.53], [9.52, 9.18, 14.39], [9.51, 14.31, 14.42], [7.65, 11.36, 14.38], [7.62, 13.57, 16.3], [7.59, 8.57, 16.3], [9.42, 11.42, 16.38], [9.59, 9.23, 17.99], [9.48, 14.18, 18.27], [7.44, 11.38, 18.5], [6.37, 2.6, 34.22], [5.12, 4.47, 33.31], [8.09, 3.82, 32.85], [2.75, 4.9, 32.84], [4.73, 2.95, 31.51], [6.81, 2.53, 31.27], [2.7, 4.94, 30.61], [8.27, 3.79, 29.73], [3.7, 3.13, 29.27], [5.92, 4.23, 28.94], [8.68, 5.29, 27.81], [3.15, 4.84, 27.61], [5.89, 4.25, 26.79], [3.81, 3.11, 26.0], [6.92, 2.44, 25.53], [1.51, 3.54, 25.23], [4.27, 4.57, 24.11], [6.35, 4.16, 23.88], [1.47, 3.56, 23.08], [7.02, 2.43, 22.31], [3.28, 4.75, 21.87], [4.71, 2.83, 21.26], [7.48, 3.86, 20.37], [2.04, 3.53, 20.19], [7.13, 5.62, 34.22], [5.89, 7.5, 33.31], [8.85, 6.85, 32.85], [3.51, 7.92, 32.84], [5.49, 5.98, 31.51], [7.57, 5.56, 31.27], [3.46, 7.96, 30.61], [9.04, 6.82, 29.73], [4.47, 6.15, 29.27], [6.69, 7.26, 28.94], [9.45, 8.32, 27.81], [3.92, 7.87, 27.61], [6.65, 7.28, 26.79], [4.57, 6.14, 26.0], [7.68, 5.47, 25.53], [2.26, 6.57, 25.25], [5.04, 7.62, 24.12], [7.12, 7.21, 23.87], [2.22, 6.58, 23.11], [7.76, 5.45, 22.27], [4.04, 7.77, 21.9], [5.45, 5.89, 21.62], [8.46, 6.86, 20.41], [2.96, 6.43, 20.21], [7.89, 8.65, 34.22], [6.65, 10.52, 33.31], [9.62, 9.87, 32.85], [4.27, 10.95, 32.84], [6.25, 9.01, 31.51], [8.33, 8.58, 31.27], [4.23, 10.99, 30.61], [9.8, 9.84, 29.73], [5.23, 9.18, 29.27], [7.45, 10.29, 28.94], [10.21, 11.34, 27.81], [4.68, 10.89, 27.61], [7.41, 10.3, 26.79], [5.34, 9.16, 26.0], [8.44, 8.49, 25.53], [3.03, 9.6, 25.22], [5.8, 10.64, 24.08], [7.88, 10.24, 23.83], [2.99, 9.62, 23.07], [8.54, 8.45, 22.27], [4.8, 10.78, 21.78], [6.24, 8.86, 21.18], [9.15, 9.92, 20.39], [3.75, 9.33, 20.1], [8.65, 11.67, 34.22], [7.41, 13.55, 33.31], [10.38, 12.9, 32.85], [5.03, 13.98, 32.84], [7.01, 12.03, 31.51], [9.09, 11.61, 31.27], [4.99, 14.01, 30.61], [10.56, 12.87, 29.73], [5.99, 12.21, 29.27], [8.21, 13.31, 28.94], [10.97, 14.37, 27.81], [5.44, 13.92, 27.61], [8.18, 13.33, 26.79], [6.1, 12.19, 26.0], [9.21, 11.52, 25.53], [3.79, 12.62, 25.2], [6.55, 13.66, 24.06], [8.64, 13.25, 23.84], [3.78, 12.62, 23.04], [9.3, 11.49, 22.22], [5.55, 13.82, 21.73], [6.98, 11.91, 21.2], [9.88, 13.05, 20.37], [4.32, 12.43, 20.08], [9.41, 14.7, 34.22], [4.36, 1.45, 33.31], [7.33, 0.79, 32.85], [1.99, 1.87, 32.84], [7.78, 15.06, 31.51], [9.85, 14.63, 31.27], [1.94, 1.91, 30.61], [7.51, 0.76, 29.73], [2.94, 0.1, 29.27], [5.16, 1.21, 28.94], [7.92, 2.26, 27.81], [2.39, 1.81, 27.61], [5.13, 1.22, 26.79], [3.05, 0.08, 26.0], [9.97, 14.55, 25.53], [0.75, 0.51, 25.19], [3.5, 1.56, 24.08], [5.58, 1.16, 23.86], [0.72, 0.53, 23.03], [10.08, 14.53, 22.29], [2.53, 1.75, 21.77], [7.77, 14.95, 21.3], [6.32, 0.97, 20.42], [1.43, 0.45, 20.04]], "relaxed_positions_A": [[3.81, 1.55, 7.01], [3.82, 7.04, 6.74], [1.91, 3.73, 6.89], [1.91, 6.0, 8.69], [1.9, 0.86, 8.83], [3.81, 3.8, 8.66], [3.81, 1.63, 10.69], [3.81, 6.66, 10.65], [1.91, 3.8, 10.64], [1.9, 5.97, 12.53], [1.9, 0.87, 12.53], [3.81, 3.79, 12.53], [3.81, 1.59, 14.36], [3.82, 6.69, 14.45], [1.91, 3.78, 14.42], [1.86, 5.94, 16.26], [2.0, 0.89, 16.34], [3.86, 3.75, 16.24], [4.13, 1.34, 19.06], [3.72, 6.62, 18.11], [2.03, 3.49, 17.88], [5.72, 9.12, 7.01], [5.72, 14.6, 6.74], [3.82, 11.3, 6.89], [3.81, 13.56, 8.69], [3.81, 8.42, 8.83], [5.72, 11.36, 8.66], [5.71, 9.2, 10.69], [5.72, 14.23, 10.65], [3.81, 11.37, 10.64], [3.81, 13.53, 12.53], [3.81, 8.44, 12.53], [5.72, 11.35, 12.53], [5.72, 9.17, 14.41], [5.7, 14.31, 14.42], [3.81, 11.37, 14.43], [3.77, 13.6, 16.25], [3.87, 8.49, 16.3], [5.76, 11.38, 16.37], [5.67, 9.18, 18.41], [5.81, 14.25, 18.21], [3.82, 11.45, 18.0], [7.62, 1.55, 7.01], [7.63, 7.04, 6.74], [5.72, 3.73, 6.89], [5.72, 6.0, 8.69], [5.72, 0.86, 8.83], [7.62, 3.8, 8.66], [7.62, 1.63, 10.69], [7.62, 6.66, 10.65], [5.72, 3.8, 10.64], [5.72, 5.97, 12.53], [5.72, 0.87, 12.53], [7.62, 3.79, 12.53], [7.61, 1.58, 14.42], [7.58, 6.74, 14.46], [5.76, 3.77, 14.39], [5.71, 5.91, 16.42], [5.62, 0.87, 16.34], [7.52, 3.73, 16.41], [7.56, 1.39, 18.1], [7.59, 6.91, 18.24], [5.79, 3.72, 18.45], [9.53, 9.12, 7.01], [9.53, 14.6, 6.74], [7.63, 11.3, 6.89], [7.62, 13.56, 8.69], [7.62, 8.42, 8.83], [9.53, 11.36, 8.66], [9.52, 9.2, 10.69], [9.53, 14.23, 10.65], [7.62, 11.37, 10.64], [7.62, 13.53, 12.53], [7.62, 8.44, 12.53], [9.52, 11.35, 12.53], [9.52, 9.15, 14.4], [9.52, 14.31, 14.4], [7.62, 11.37, 14.39], [7.62, 13.58, 16.26], [7.6, 8.58, 16.33], [9.46, 11.42, 16.29], [9.59, 9.3, 18.02], [9.47, 14.17, 18.29], [7.58, 11.47, 18.31], [6.38, 2.56, 34.26], [5.14, 4.44, 33.36], [8.11, 3.78, 32.89], [2.76, 4.86, 32.88], [4.74, 2.92, 31.55], [6.82, 2.49, 31.31], [2.72, 4.9, 30.66], [8.29, 3.75, 29.77], [3.72, 3.09, 29.32], [5.94, 4.2, 28.98], [8.7, 5.25, 27.86], [3.17, 4.8, 27.65], [5.9, 4.21, 26.84], [3.83, 3.07, 26.04], [6.93, 2.41, 25.57], [1.53, 3.5, 25.24], [4.31, 4.53, 24.13], [6.38, 4.12, 23.92], [1.49, 3.52, 23.09], [7.02, 2.4, 22.33], [3.29, 4.75, 21.88], [4.73, 2.81, 21.31], [7.51, 3.8, 20.36], [2.08, 3.51, 20.19], [7.14, 5.59, 34.26], [5.9, 7.46, 33.36], [8.87, 6.81, 32.89], [3.53, 7.89, 32.88], [5.51, 5.94, 31.55], [7.58, 5.52, 31.31], [3.48, 7.93, 30.66], [9.05, 6.78, 29.77], [4.48, 6.12, 29.32], [6.7, 7.22, 28.98], [9.46, 8.28, 27.86], [3.93, 7.83, 27.65], [6.67, 7.24, 26.84], [4.59, 6.1, 26.04], [7.7, 5.43, 25.57], [2.29, 6.52, 25.27], [5.07, 7.58, 24.14], [7.15, 7.18, 23.92], [2.24, 6.55, 23.13], [7.76, 5.42, 22.28], [4.07, 7.74, 21.91], [5.47, 5.85, 21.69], [8.44, 6.88, 20.42], [2.94, 6.44, 20.24], [7.9, 8.61, 34.26], [6.66, 10.49, 33.36], [9.63, 9.84, 32.89], [4.29, 10.91, 32.88], [6.27, 8.97, 31.55], [8.34, 8.55, 31.31], [4.24, 10.95, 30.66], [9.81, 9.81, 29.77], [5.24, 9.14, 29.32], [7.46, 10.25, 28.98], [10.22, 11.31, 27.86], [4.69, 10.86, 27.65], [7.43, 10.27, 26.84], [5.35, 9.13, 26.04], [8.46, 8.46, 25.57], [3.06, 9.56, 25.25], [5.83, 10.59, 24.1], [7.91, 10.2, 23.9], [3.02, 9.59, 23.11], [8.57, 8.42, 22.31], [4.84, 10.76, 21.79], [6.26, 8.83, 21.21], [9.16, 9.89, 20.44], [3.71, 9.33, 20.15], [8.67, 11.64, 34.26], [7.42, 13.52, 33.36], [10.39, 12.86, 32.89], [5.05, 13.94, 32.88], [7.03, 12.0, 31.55], [9.11, 11.57, 31.31], [5.0, 13.98, 30.66], [10.57, 12.83, 29.77], [6.0, 12.17, 29.32], [8.22, 13.28, 28.98], [10.98, 14.33, 27.86], [5.45, 13.88, 27.65], [8.19, 13.29, 26.84], [6.11, 12.15, 26.04], [9.22, 11.48, 25.57], [3.82, 12.58, 25.23], [6.59, 13.62, 24.08], [8.68, 13.23, 23.91], [3.81, 12.6, 23.06], [9.31, 11.47, 22.27], [5.58, 13.81, 21.76], [7.01, 11.88, 21.39], [9.9, 12.98, 20.39], [4.36, 12.42, 20.13], [9.43, 14.66, 34.26], [4.38, 1.41, 33.36], [7.34, 0.76, 32.89], [2.0, 1.84, 32.88], [7.79, 15.02, 31.55], [9.87, 14.6, 31.31], [1.95, 1.87, 30.66], [7.53, 0.73, 29.77], [2.96, 0.07, 29.32], [5.18, 1.17, 28.98], [7.94, 2.23, 27.86], [2.41, 1.78, 27.65], [5.14, 1.19, 26.84], [3.06, 0.05, 26.04], [9.98, 14.51, 25.57], [0.77, 0.47, 25.22], [3.53, 1.52, 24.1], [5.62, 1.13, 23.91], [0.73, 0.49, 23.05], [10.08, 14.48, 22.32], [2.53, 1.72, 21.78], [7.82, 14.95, 21.32], [6.35, 0.92, 20.42], [1.41, 0.41, 20.06]], "largest_force_eV_per_A": 0.071}, "run_times": ["structure search with the learned potential PET-MAD and D3 (204 atoms): 318 s on 16 vCPUs (Intel Xeon).", "r²SCAN+rVV10 relaxation of a slab in our DFT code, 3 runs (84 to 204 atoms): 175 to 833 s each on 16 vCPUs (Intel Xeon).", "r²SCAN+rVV10 single point of a slab in our DFT code, 3 runs (84 to 204 atoms): 56 to 502 s each on 16 vCPUs (Intel Xeon)."]}